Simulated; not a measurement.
{"formula": "KCuAm2S4", "space_group": "Cmcm", "property": "relaxed structure and formation energy", "method": {"name": "r²SCAN", "program": "dft", "known_error": "On compounds of Pa to Cm in our tests, with or without rVV10, it missed over 50 measured formation enthalpies by 0.07 to 0.08 eV per atom and 147 volumes by 2.2% on average."}, "notes": ["DFT took every step of the relaxation. No distortion of lower symmetry was looked for, except any that an order of spins or orbitals brings, so the crystal may be unstable against one.", "The values with spin–orbit coupling rest on a further run, with no atom moved and the spins started along c. All the others leave it out. With Pa to Cm we haven't tested the coupling's effect on the formation energy against measurement, and it can differ much between functionals and between programs.", "The hull is built from a list of measured and predicted phases of these elements, in the same method. Most of those were relaxed by a learned potential and then loosely by DFT, which in a few left the potential's cell as it was.", "In our tests the cohesive energies of 22 transition metals missed by 0.4 eV per atom on average, and a compound carries its elements' errors in proportion.", "In our tests the cohesive energies of Th to Cm missed by up to 1 eV per atom.", "The density takes Am's mass number as 243.", "The states at the Fermi level are averaged over about 0.1 eV.", "A label such as S1 counts that element's sites, in the structure's order.", "Our list of phases has no other structure of this formula, so none was compared.", "Nearly all the compounds of Am from which the hull is built are copies of like elements' compounds, so a missing competing phase is likelier than usual.", "A partly filled 5f shell has several states in r²SCAN, and a calculation can end in one that is up to 0.1 eV per atom above the lowest, with another gap and another ranking of the magnetic orders. In our tests against measurement, r²SCAN bound trivalent americium too weakly, by about 0.8 eV for each Am atom, and tetravalent by 0.4. So it can make americium divalent where it really isn't.", "The moments on americium are the spins alone, without the orbital moment. In trivalent americium, the usual kind, the orbital moment cancels the spin, so americium may really have no moment.", "Americium has no stable isotope, so this crystal is radioactive.", "r²SCAN puts the filled 5f levels of americium too high and the empty ones too low, which can close a gap, and then makes its magnetic order unreliable.", "r²SCAN can give a metal moments that are too large, or that the real one lacks, and can choose the wrong order."], "caution": "Some of these results are doubtful; see the notes after them.", "structure": {"cell": {"a": 4.029, "b": 13.709, "c": 13.821}, "sites": [["K", "4c", 0, 0.1054, 0.25], ["Cu", "4c", 0, 0.8353, 0.25], ["Am", "8f", 0, 0.3658, 0.0592], ["S", "4a", 0, 0, 0], ["S", "4c", 0, 0.4245, 0.25], ["S", "8f", 0, 0.2618, 0.6139]], "relaxed_in": "r²SCAN", "before_relaxation": {"source": "a guess, made by putting other elements into another crystal's structure, with its cell estimated from like compounds, by learned potentials and a fit to DFT's volumes", "space_group": "Cmcm", "cell": {"a": 4.038, "b": 13.791, "c": 13.9}, "sites": [["K", "4c", 0, 0.1083, 0.25], ["Cu", "4c", 0, 0.8378, 0.25], ["Am", "8f", 0, 0.3655, 0.0628], ["S", "4a", 0, 0, 0], ["S", "4c", 0, 0.4305, 0.25], ["S", "8f", 0, 0.2628, 0.6137]]}}, "values": {"formation_energy_eV_per_atom": -1.67, "energy_above_hull_meV_per_atom": 0, "cohesive_energy_eV_per_atom": 4.31, "band_gap_eV": 0.0, "states_at_fermi_level_per_eV_per_atom": 0.6, "unenhanced_sommerfeld_coefficient_mJ_per_K2_per_mol_of_atoms": 1.42, "density_g_per_cm3": 6.24, "volume_Å3_per_atom": 23.85, "magnetic_order": "ferromagnetic", "kind_of_order_is_decided_in_this_method": true, "net_moment_μB_per_formula_unit": 12.0, "formation_energy_with_spin_orbit_eV_per_atom": -1.699, "band_gap_with_spin_orbit_eV": 0.0, "states_at_fermi_level_with_spin_orbit_per_eV_per_atom": 0.82, "dimensions_of_bonding": 3, "is_polar": false, "nearest_neighbours_Å": {"Cu–S": 2.3, "Am–S": 2.76, "K–S": 3.2}, "neighbours": {"K": "8 S (2 at 3.20, 4 at 3.30 and 2 at 3.75 Å) and 3 Cu (1 at 3.70 and 2 at 3.74 Å) [1 more S at 4.37 Å]", "Cu": "4 S (2 at 2.30 and 2 at 2.36 Å) [CuS₄ tetrahedron, angles 107 to 117°]", "Am": "6 S at 2.76 to 2.85 Å [AmS₆ octahedron, angles 85 to 95°]", "S1": "4 Am at 2.85 Å and 2 K at 3.75 Å", "S2": "2 Cu at 2.36 Å (117° apart), 2 Am at 2.76 Å and 2 K at 3.20 Å", "S3": "1 Cu at 2.30 Å, 3 Am (2 at 2.77 and 1 at 2.78 Å) and 2 K at 3.30 Å"}, "shortest_distances_of_other_pairs_Å": {"Cu–Am": 3.34}, "lowest_mixture_of_other_formulas": [{"formula": "K2Cu4Am4S9", "space_group": "C2/m", "share_of_atoms": 0.475, "formation_energy_eV_per_atom": -1.433, "structure_is_by_analogy": true}, {"formula": "KAmS2", "space_group": "R-3m", "share_of_atoms": 0.2, "formation_energy_eV_per_atom": -1.89, "structure_is_by_analogy": true}, {"formula": "Am3S4", "space_group": "I-43d", "share_of_atoms": 0.175, "formation_energy_eV_per_atom": -2.149, "structure_is_by_analogy": true}, {"formula": "KCuAmS3", "space_group": "Cmcm", "share_of_atoms": 0.15, "formation_energy_eV_per_atom": -1.369, "structure_is_by_analogy": true}], "energy_above_that_mixture_meV_per_atom": -30}, "notes_on_the_results": {"notes": ["Through its 4 S, Cu shares edges with 4 Am, and corners with 2 Cu (Cu–S–Cu 117°) and 2 Am. Through its 6 S, Am shares edges with 2 Cu and 5 Am, and corners with 1 Cu and 3 Am (Am–S–Am 146 to 180°). That count leaves out K.", "The formation energy is relative to bcc K, fcc Cu, distorted double hcp Am (antiferromagnetic in r²SCAN, unlike the real metal) and orthorhombic S₈.", "The relaxed crystal is itself among the listed phases, one built by analogy with a form of KSm₂CuS₄.", "Spin–orbit coupling's change in the states at the Fermi level is so large that it may come from a sharp peak in the density of states, and is then unreliable."]}, "run_times": {"relaxation_and_ground_state": ["r²SCAN single point (16 atoms, 24 k-points, spin-polarised): 94 s on 4 vCPUs (Intel Xeon).", "r²SCAN single point, 15 runs (spin-polarised): from 67 s (16 atoms, 180 k-points, light settings) to 9.1 min (32 atoms, 90 k-points, light settings) on 16 vCPUs, summing to 40 min.", "r²SCAN relaxation, 2 runs (16 atoms, 96 k-points, spin-polarised): 4.6 min (6 steps) and 4.6 min (7 steps) on 16 vCPUs (Intel Xeon).", "r²SCAN single point with band energies, 2 runs (16 atoms, 240 k-points, spin-polarised): 3.2 min (bands at 8 k-points) and 3.3 min (bands at 124 k-points) on 16 vCPUs (Intel Xeon).", "r²SCAN single point with density of states (16 atoms, 96 k-points, 768-point k-mesh for the density of states, spin-polarised): 2.1 min on 16 vCPUs (Intel Xeon).", "r²SCAN+SOC single point with density of states (16 atoms, 96 k-points, 768-point k-mesh for the density of states): 17 min on 16 vCPUs (Intel Xeon).", "Together these used 20 vCPU-hours."]}}